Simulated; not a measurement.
{"material": "amorphous SiO₂/largely crystalline HfO₂ with an oxide layer of 50% Li and 50% Mg", "family": "dipole layers between amorphous silica and largely crystalline hafnia", "design": {"dopant": "Li", "codopant": "Mg", "share": 50}, "added_cations_1e14_per_cm2": {"Li": 3.63, "Mg": 3.63}, "method": "Learned potentials made this structure. NEP89 quenched the two films, and PET-MAD relaxed them, and then, with every mass set to 25 u, melted the middle of the stack at 5000 K, held it at 3200 K for 4.5 ps, cooled it to 1400 K in 9 ps and then to 100 K, and relaxed it. r²SCAN at 500 eV (PAW, Γ point, dipole correction) then relaxed it for up to 12 steps, towards 0.12 eV/Å. Atoms tagged 0 stayed where the potentials put them, and those tagged 2 moved as one body. The undoped stacks' and crystalline oxides' values were calculated beforehand in the DFT code, with the same PAW files. A threshold shift is the vacuum step of a blank, which is the same stack with a layer of HfO₂, less this stack's.", "check_against_measurements": "This method missed its check: for six elements, differences between mean shifts were 0.32 V off, where 0.25 was allowed and predicting no change gives 0.44. That supports a large change's direction, and not its size. The other quantities are unchecked. No measured shift was compared for Li.", "limits": "There is no silicon channel, gate metal or fixed charge, and the layer was put at the interface by hand. The potentials have no explicit long-range electrostatics. PET-MAD's energies favour large dipoles more than r²SCAN's do, so it probably exaggerates differences between layers. The slab's free faces can set its gap. The melt's height is fixed by an assumed volume for each oxide, which the added thickness mostly repeats.", "note": "This is one small glass. Its step scatters from glass to glass by 0.6 to 1.2 V, depending on the layer, so only the mean of many is a prediction. A state's shares are as the DFT code divides it among the atoms, and another division would give other shares.", "zero_of_the_shifts": "The blank only adds HfO₂ to HfO₂, which should shift nothing, yet its vacuum step lies 0.26 ± 0.05 V from that of the stack with no layer, for an unknown cause. So the zero of these shifts is unsure by about that much, and those from the blank were mostly more negative than the measured ones.", "threshold_shift_of_all_cells_V": {"mean": -0.678, "standard_error": 0.085, "cells": 128, "mean_from_the_stack_with_no_layer": -0.414}, "r2SCAN": {"vacuum_step_hafnia_less_silica_eV": -0.936, "slab_gap_eV": 4.461, "highest_filled_state_shares": {"Si": 0.0, "O": 0.95, "Hf": 0.05, "Mg": 0.0, "Li": 0.0}, "lowest_empty_state_shares": {"Si": 0.0, "O": 0.41, "Hf": 0.57, "Mg": 0.0, "Li": 0.02}, "threshold_shift_V": -0.608, "largest_force_left_eV_per_angstrom": 0.092, "dopants": {"Li": {"effective_coordination_number": 3.07, "oxygen_bond_angstrom": 1.902, "share_of_its_oxygens_on_Si": 0.36, "share_of_its_oxygens_on_Hf": 0.64}, "Mg": {"effective_coordination_number": 4.14, "oxygen_bond_angstrom": 2.001, "share_of_its_oxygens_on_Si": 0.41, "share_of_its_oxygens_on_Hf": 0.65}}, "Si_O_Si_bridges": 45, "oxygens_on_one_Si": 6, "O_O_bonds": 0}, "structure_from_the_learned_potentials": {"cell_angstrom": [10.5, 10.5, 28.0], "elements": "Si O Si Si Si O O O O Si O O Si O O O O O Si O O Si O O Si Si O Si O Si O O O O Si O O Si O Si O O O Si Si O Si Si Si O Si O O O Si O O O O O O O O Si O O O O O Si O O Hf O Hf O O O O O O Hf O O O Hf Hf O Hf O O Hf Hf Hf O O Hf O Hf O O Hf Hf Hf O Hf O O O Hf O O Hf Hf Hf O O O O O O Hf O O Hf O O O O O O O O O O Hf O O Hf Hf O O O O Mg O Mg Li O O O Li Mg Li O O Li Mg", "tags": "00001001110001000001110011011001110110111000011011000011100110111100100022121212221221212222211121112112212222112212212112211122222111111211111111111111111111", "positions_angstrom": [[8.664, 9.329, 6.346], [10.185, 8.838, 6.285], [7.684, 6.596, 6.199], [7.259, 2.282, 8.625], [10.087, 6.092, 10.825], [2.057, 10.131, 6.267], [5.978, 1.662, 7.831], [3.045, 5.537, 11.735], [4.963, 7.496, 11.932], [2.823, 2.386, 9.181], [9.453, 3.037, 5.352], [3.985, 9.291, 7.742], [4.941, 5.082, 6.372], [9.996, 10.224, 9.823], [10.035, 4.465, 7.601], [1.264, 8.725, 8.33], [8.048, 9.364, 7.866], [1.68, 3.224, 8.398], [7.469, 8.053, 8.665], [9.176, 0.963, 14.845], [3.609, 7.296, 9.697], [1.939, 9.66, 12.402], [6.226, 5.941, 5.856], [8.746, 0.332, 5.735], [5.303, 4.379, 9.277], [4.116, 6.446, 10.991], [8.416, 2.32, 7.509], [9.224, 0.88, 10.706], [4.144, 3.282, 9.478], [5.539, 1.998, 6.285], [4.389, 0.881, 6.015], [1.934, 5.827, 14.043], [10.291, 7.539, 10.114], [7.948, 1.447, 9.843], [3.386, 0.126, 7.056], [2.385, 1.852, 10.628], [0.496, 5.013, 10.016], [2.026, 5.938, 6.219], [8.65, 0.311, 12.092], [4.888, 9.192, 11.918], [6.762, 3.706, 9.203], [6.88, 1.986, 5.362], [7.811, 8.13, 5.597], [4.512, 8.522, 9.043], [0.859, 4.606, 8.515], [10.304, 2.062, 11.149], [1.321, 2.073, 11.799], [1.22, 8.806, 6.709], [2.659, 4.651, 13.115], [5.382, 5.474, 10.508], [9.922, 4.499, 5.972], [8.8, 5.603, 5.577], [1.813, 5.718, 7.82], [5.887, 7.891, 8.524], [0.805, 6.935, 13.638], [1.644, 3.447, 12.578], [4.801, 9.529, 10.305], [4.932, 5.23, 7.975], [3.539, 5.602, 5.754], [1.667, 9.291, 10.849], [1.333, 0.679, 12.72], [0.9, 5.006, 5.456], [3.532, 9.697, 12.641], [0.522, 8.946, 9.759], [7.679, 8.082, 10.245], [8.622, 5.443, 11.082], [4.967, 3.49, 6.061], [1.839, 7.519, 5.966], [0.122, 6.21, 12.348], [8.409, 1.913, 5.938], [7.998, 6.759, 7.813], [3.024, 1.074, 8.3], [6.228, 5.237, 21.122], [7.34, 3.487, 20.832], [4.532, 10.251, 18.541], [10.061, 10.485, 20.634], [8.161, 3.039, 17.032], [7.67, 1.738, 22.646], [6.748, 6.967, 16.576], [4.861, 1.735, 22.598], [10.06, 3.48, 20.63], [3.564, 10.484, 22.221], [10.136, 7.118, 14.72], [2.092, 10.484, 20.829], [7.341, 10.489, 20.832], [1.89, 4.906, 17.408], [0.976, 1.734, 21.111], [5.649, 3.526, 16.747], [0.978, 8.734, 21.114], [2.42, 8.735, 22.644], [2.419, 1.737, 22.637], [8.816, 3.484, 22.219], [0.978, 5.233, 21.112], [9.725, 2.808, 15.776], [8.056, 0.24, 17.537], [3.858, 8.38, 17.958], [6.229, 8.739, 21.12], [6.092, 5.172, 18.918], [7.105, 8.905, 17.257], [5.61, 10.281, 16.847], [4.812, 10.487, 20.638], [7.27, 4.963, 17.162], [8.384, 4.645, 13.112], [8.815, 10.487, 22.221], [7.672, 5.236, 22.648], [9.721, 10.161, 16.212], [10.114, 1.735, 22.59], [4.862, 5.236, 22.597], [2.09, 6.984, 20.83], [6.226, 1.738, 21.121], [2.751, 3.113, 18.044], [7.869, 9.177, 15.211], [3.564, 6.984, 22.222], [3.562, 3.484, 22.221], [10.192, 6.939, 18.501], [10.059, 6.983, 20.63], [4.862, 8.734, 22.594], [6.148, 8.724, 19.007], [2.419, 5.234, 22.643], [0.812, 3.862, 16.138], [5.57, 1.703, 18.734], [8.818, 6.985, 22.222], [7.672, 8.741, 22.648], [6.39, 1.585, 14.881], [4.575, 3.66, 18.482], [10.434, 1.316, 17.115], [4.811, 6.985, 20.637], [10.114, 5.233, 22.587], [4.811, 3.485, 20.638], [2.091, 3.486, 20.826], [10.114, 8.73, 22.59], [8.117, 5.072, 15.235], [9.105, 8.342, 17.358], [7.615, 6.686, 13.193], [0.802, 8.704, 19.012], [8.186, 7.158, 14.962], [9.613, 3.269, 13.805], [7.34, 6.988, 20.837], [1.992, 8.81, 17.436], [6.632, 1.638, 16.815], [1.349, 8.427, 13.267], [2.737, 0.19, 17.968], [0.856, 5.261, 19.036], [8.798, 5.645, 18.092], [4.875, 6.871, 18.628], [1.039, 9.537, 15.892], [6.995, 6.626, 11.334], [1.776, 1.67, 17.378], [6.779, 3.771, 12.856], [3.771, 5.451, 17.851], [1.234, 6.886, 17.12], [9.718, 1.458, 13.18], [5.52, 3.177, 14.167], [9.315, 0.671, 18.897], [6.186, 9.735, 12.609], [3.865, 4.011, 13.881], [7.508, 9.545, 11.332], [7.41, 0.206, 13.832]]}, "structure_after_r2SCAN": {"cell_angstrom": [10.5, 10.5, 28.0], "elements": "Si O Si Si Si O O O O Si O O Si O O O O O Si O O Si O O Si Si O Si O Si O O O O Si O O Si O Si O O O Si Si O Si Si Si O Si O O O Si O O O O O O O O Si O O O O O Si O O Hf O Hf O O O O O O Hf O O O Hf Hf O Hf O O Hf Hf Hf O O Hf O Hf O O Hf Hf Hf O Hf O O O Hf O O Hf Hf Hf O O O O O O Hf O O Hf O O O O O O O O O O Hf O O Hf Hf O O O O Mg O Mg Li O O O Li Mg Li O O Li Mg", "tags": "00001001110001000001110011011001110110111000011011000011100110111100100022121212221221212222211121112112212222112212212112211122222111111211111111111111111111", "positions_angstrom": [[8.664, 9.329, 6.346], [10.185, 8.838, 6.285], [7.684, 6.596, 6.199], [7.259, 2.282, 8.625], [10.061, 6.092, 10.803], [2.057, 10.131, 6.267], [5.978, 1.662, 7.831], [2.996, 5.544, 11.701], [4.914, 7.497, 11.913], [2.818, 2.383, 9.184], [9.453, 3.037, 5.352], [3.985, 9.291, 7.742], [4.941, 5.082, 6.372], [9.982, 10.213, 9.792], [10.035, 4.465, 7.601], [1.264, 8.725, 8.33], [8.048, 9.364, 7.866], [1.68, 3.224, 8.398], [7.469, 8.053, 8.665], [9.148, 0.946, 14.793], [3.597, 7.296, 9.67], [1.911, 9.662, 12.394], [6.226, 5.941, 5.856], [8.746, 0.332, 5.735], [5.294, 4.373, 9.275], [4.081, 6.444, 10.969], [8.416, 2.32, 7.509], [9.215, 0.862, 10.682], [4.142, 3.271, 9.478], [5.539, 1.998, 6.285], [4.389, 0.881, 6.015], [1.896, 5.837, 14.016], [10.271, 7.532, 10.078], [7.933, 1.442, 9.839], [3.386, 0.126, 7.056], [2.372, 1.854, 10.628], [0.483, 5.007, 10.013], [2.026, 5.938, 6.219], [8.644, 0.287, 12.065], [4.855, 9.188, 11.909], [6.76, 3.713, 9.183], [6.88, 1.986, 5.362], [7.811, 8.13, 5.597], [4.512, 8.522, 9.043], [0.859, 4.606, 8.515], [10.289, 2.05, 11.116], [1.295, 2.076, 11.786], [1.22, 8.806, 6.709], [2.614, 4.664, 13.086], [5.349, 5.469, 10.502], [9.922, 4.499, 5.972], [8.8, 5.603, 5.577], [1.813, 5.718, 7.82], [5.887, 7.891, 8.524], [0.762, 6.942, 13.618], [1.604, 3.454, 12.559], [4.773, 9.536, 10.299], [4.932, 5.23, 7.975], [3.539, 5.602, 5.754], [1.649, 9.287, 10.841], [1.317, 0.683, 12.707], [0.9, 5.006, 5.456], [3.505, 9.698, 12.636], [0.509, 8.939, 9.75], [7.672, 8.077, 10.242], [8.595, 5.448, 11.044], [4.967, 3.49, 6.061], [1.839, 7.519, 5.966], [0.091, 6.232, 12.318], [8.409, 1.913, 5.938], [7.998, 6.759, 7.813], [3.024, 1.074, 8.3], [6.149, 5.229, 21.066], [7.26, 3.479, 20.775], [4.471, 10.252, 18.485], [9.982, 10.477, 20.578], [8.098, 3.053, 16.969], [7.591, 1.73, 22.589], [6.694, 6.967, 16.517], [4.782, 1.726, 22.541], [9.981, 3.472, 20.574], [3.484, 10.476, 22.164], [10.088, 7.119, 14.689], [2.012, 10.476, 20.772], [7.262, 10.481, 20.776], [1.833, 4.906, 17.357], [0.897, 1.726, 21.055], [5.582, 3.526, 16.685], [0.899, 8.726, 21.057], [2.34, 8.727, 22.587], [2.339, 1.729, 22.58], [8.736, 3.476, 22.162], [0.898, 5.225, 21.056], [9.675, 2.793, 15.74], [7.994, 0.247, 17.489], [3.802, 8.377, 17.9], [6.149, 8.73, 21.064], [6.029, 5.166, 18.864], [7.032, 8.911, 17.2], [5.553, 10.288, 16.788], [4.733, 10.479, 20.581], [7.204, 4.973, 17.116], [8.332, 4.655, 13.092], [8.736, 10.479, 22.164], [7.593, 5.227, 22.592], [9.669, 10.157, 16.182], [10.034, 1.727, 22.534], [4.783, 5.228, 22.54], [2.011, 6.976, 20.774], [6.146, 1.73, 21.065], [2.694, 3.115, 17.981], [7.808, 9.178, 15.158], [3.485, 6.975, 22.166], [3.482, 3.476, 22.164], [10.139, 6.938, 18.442], [9.979, 6.975, 20.574], [4.782, 8.726, 22.537], [6.087, 8.719, 18.946], [2.34, 5.226, 22.586], [0.757, 3.853, 16.08], [5.502, 1.705, 18.674], [8.738, 6.977, 22.165], [7.592, 8.733, 22.591], [6.355, 1.599, 14.832], [4.509, 3.662, 18.429], [10.374, 1.318, 17.085], [4.731, 6.977, 20.581], [10.034, 5.224, 22.53], [4.731, 3.477, 20.582], [2.011, 3.478, 20.769], [10.034, 8.722, 22.533], [8.051, 5.082, 15.178], [9.037, 8.344, 17.302], [7.59, 6.72, 13.151], [0.742, 8.706, 18.948], [8.135, 7.165, 14.929], [9.547, 3.268, 13.759], [7.261, 6.98, 20.781], [1.939, 8.812, 17.384], [6.572, 1.643, 16.775], [1.312, 8.43, 13.247], [2.688, 0.19, 17.905], [0.789, 5.256, 18.974], [8.733, 5.654, 18.028], [4.817, 6.871, 18.58], [0.988, 9.549, 15.844], [6.966, 6.617, 11.311], [1.738, 1.666, 17.286], [6.72, 3.81, 12.79], [3.708, 5.455, 17.798], [1.176, 6.886, 17.064], [9.66, 1.478, 13.146], [5.494, 3.211, 14.143], [9.257, 0.716, 18.842], [6.16, 9.728, 12.589], [3.834, 4.038, 13.84], [7.508, 9.507, 11.357], [7.371, 0.204, 13.82]]}, "run_times": ["melt and quench of 2 cells with the learned potential PET-MAD, 64 runs (158 atoms): 2,810 to 4,881 s each on 4 vCPUs (AMD EPYC, Intel Xeon).", "r²SCAN relaxation, 128 runs (158 atoms): 86 to 916 s each on 16 vCPUs (AMD EPYC, Intel Xeon).", "HSE06 single point, 4 runs (158 atoms): 367 to 1,049 s each on 16 vCPUs (AMD EPYC, Intel Xeon)."]}